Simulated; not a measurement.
{"series": "A free film of a compound in the phase polar orthorhombic (Pca2₁) with (101) faces, 8 layers of cations thick, at its crystal's own lattice, with 3 × (H2O taken up) on each face of the cell, with 1 × (H⁺ taken off on the polarisation's positive face and H⁺ added on its negative one) in the cell", "what_changes": "the compound", "about": "These values are gathered from the members' own records, and the series may have further members that aren't given here. A pair of members is compared in the methods that have both. The methods disagree on it if two put it in opposite orders, each by more than any stated margin, and it's otherwise too close to tell if one is within that margin. Signs are counted likewise. A percentage is null where the mean size is within the margin. Agreement between methods doesn't show that they're right.", "quantities": [{"quantity": "the mean surface energy of its two faces, against free H2O at 0 K, in J/m²", "methods_and_checks": ["Single points, in VASP unless another code is named, on r²SCAN+rVV10 structures that the learned potential PET-MAD searched, at 0 K with static nuclei. One-shot HSE06 is HSE06's energy and levels on r²SCAN+rVV10's orbitals, without self-consistency. It hasn't been checked against measurements. A search with twice the effort, from another seed, found a lower form, by over 0.02 J/m², in 3 of 34 films with an ending or moved ions that keep their phase. The largest gain was 0.09 J/m², or 8% of their mean surface energy. The records give the forms so found, but a film with no such start may have missed as much."], "members": [{"member": "HfO2", "note": "The bare film that its change counts from is only metastable, 0.27 J/m² over one that has left the phase, in r²SCAN+rVV10. Some of its molecules are on no cation, and its levels depend on how those are turned, so they aren't compared.", "r²SCAN+rVV10": -0.078, "r²SCAN": -0.151, "PBEsol": -0.192, "LDA": -0.441, "one-shot HSE06": -0.066}, {"member": "ZrO2", "note": "The bare film that its change counts from is only metastable, 0.24 J/m² over one that has left the phase, in r²SCAN+rVV10.", "r²SCAN+rVV10": -0.106, "r²SCAN": -0.152, "PBEsol": -0.187, "LDA": -0.439, "one-shot HSE06": -0.031}, {"member": "Hf0.5Zr0.5O2", "note": "The bare film that its change counts from is only metastable, 0.21 J/m² over one that has left the phase, in r²SCAN+rVV10.", "r²SCAN+rVV10": -0.099, "r²SCAN": -0.149, "PBEsol": -0.194, "LDA": -0.452, "one-shot HSE06": -0.029}], "agreement": {"margin": 0.02, "all methods": {"on_each_member's_sign": {"agree": 3, "disagree": 0}, "on_each_pair's_order": {"agree": 0, "disagree": 2, "too_close_to_tell": 1}}, "r²SCAN against r²SCAN+rVV10": {"on_each_member's_sign": {"agree": 3, "disagree": 0}, "on_each_pair's_order": {"agree": 0, "disagree": 0, "too_close_to_tell": 3}, "mean_difference": -0.0563, "mean_absolute_difference_as_percent_of_the_mean_size": 59.7, "mean_absolute_difference_in_changes_between_members_as_percent_of_their_mean_size": null}, "PBEsol against r²SCAN+rVV10": {"on_each_member's_sign": {"agree": 3, "disagree": 0}, "on_each_pair's_order": {"agree": 0, "disagree": 0, "too_close_to_tell": 3}, "mean_difference": -0.0967, "mean_absolute_difference_as_percent_of_the_mean_size": 102.5, "mean_absolute_difference_in_changes_between_members_as_percent_of_their_mean_size": null}, "LDA against r²SCAN+rVV10": {"on_each_member's_sign": {"agree": 3, "disagree": 0}, "on_each_pair's_order": {"agree": 0, "disagree": 0, "too_close_to_tell": 3}, "mean_difference": -0.35, "mean_absolute_difference_as_percent_of_the_mean_size": 370.7, "mean_absolute_difference_in_changes_between_members_as_percent_of_their_mean_size": null}, "one-shot HSE06 against r²SCAN+rVV10": {"on_each_member's_sign": {"agree": 3, "disagree": 0}, "on_each_pair's_order": {"agree": 0, "disagree": 2, "too_close_to_tell": 1}, "mean_difference": 0.0523, "mean_absolute_difference_as_percent_of_the_mean_size": 55.5, "mean_absolute_difference_in_changes_between_members_as_percent_of_their_mean_size": null}}}, {"quantity": "the film's energy over the compound's usual crystal, against free H2O at 0 K, in meV per cation", "methods_and_checks": ["Single points, in VASP unless another code is named, on r²SCAN+rVV10 structures that the learned potential PET-MAD searched, at 0 K with static nuclei. One-shot HSE06 is HSE06's energy and levels on r²SCAN+rVV10's orbitals, without self-consistency. It hasn't been checked against measurements. A search with twice the effort, from another seed, found a lower form, by over 0.02 J/m², in 3 of 34 films with an ending or moved ions that keep their phase. The largest gain was 0.09 J/m², or 8% of their mean surface energy. The records give the forms so found, but a film with no such start may have missed as much."], "members": [{"member": "HfO2", "note": "The bare film that its change counts from is only metastable, 0.27 J/m² over one that has left the phase, in r²SCAN+rVV10. Some of its molecules are on no cation, and its levels depend on how those are turned, so they aren't compared.", "r²SCAN+rVV10": 22.6, "r²SCAN": 18.8, "PBEsol": 5.5, "LDA": -76.5, "one-shot HSE06": 53.2}, {"member": "ZrO2", "note": "The bare film that its change counts from is only metastable, 0.24 J/m² over one that has left the phase, in r²SCAN+rVV10.", "r²SCAN+rVV10": 4.2, "r²SCAN": 6.1, "PBEsol": -1.9, "LDA": -86.9, "one-shot HSE06": 53.3}, {"member": "Hf0.5Zr0.5O2", "note": "The bare film that its change counts from is only metastable, 0.21 J/m² over one that has left the phase, in r²SCAN+rVV10.", "r²SCAN+rVV10": 10.3, "r²SCAN": 11.9, "PBEsol": -0.4, "LDA": -86.4, "one-shot HSE06": 57.9}], "agreement": {"margin": 3.0, "all methods": {"on_each_member's_sign": {"agree": 0, "disagree": 3}, "on_each_pair's_order": {"agree": 0, "disagree": 1, "too_close_to_tell": 2}}, "r²SCAN against r²SCAN+rVV10": {"on_each_member's_sign": {"agree": 3, "disagree": 0}, "on_each_pair's_order": {"agree": 3, "disagree": 0}, "mean_difference": -0.1, "mean_absolute_difference_as_percent_of_the_mean_size": 19.7, "mean_absolute_difference_in_changes_between_members_as_percent_of_their_mean_size": 31.0}, "PBEsol against r²SCAN+rVV10": {"on_each_member's_sign": {"agree": 1, "disagree": 0, "too_close_to_tell": 2}, "on_each_pair's_order": {"agree": 2, "disagree": 0, "too_close_to_tell": 1}, "mean_difference": -11.3, "mean_absolute_difference_as_percent_of_the_mean_size": 91.4, "mean_absolute_difference_in_changes_between_members_as_percent_of_their_mean_size": 59.8}, "LDA against r²SCAN+rVV10": {"on_each_member's_sign": {"agree": 0, "disagree": 3}, "on_each_pair's_order": {"agree": 2, "disagree": 0, "too_close_to_tell": 1}, "mean_difference": -95.6, "mean_absolute_difference_as_percent_of_the_mean_size": 773.3, "mean_absolute_difference_in_changes_between_members_as_percent_of_their_mean_size": 43.5}, "one-shot HSE06 against r²SCAN+rVV10": {"on_each_member's_sign": {"agree": 3, "disagree": 0}, "on_each_pair's_order": {"agree": 1, "disagree": 1, "too_close_to_tell": 1}, "mean_difference": 42.4, "mean_absolute_difference_as_percent_of_the_mean_size": 343.1, "mean_absolute_difference_in_changes_between_members_as_percent_of_their_mean_size": 100.5}}}, {"quantity": "the film's gap, in eV", "methods_and_checks": ["Single points, in VASP unless another code is named, on r²SCAN+rVV10 structures that the learned potential PET-MAD searched, at 0 K with static nuclei. One-shot HSE06 is HSE06's energy and levels on r²SCAN+rVV10's orbitals, without self-consistency. The crystals' ionisation energies in HSE06, one-shot or self-consistent, against 9 from photoemission on oxides and GaN: 7% off on average (our mark is 10%), and 3 are too large in size; the changes between them are 71% off (mark 50%), and 24 of 27 go the right way. This missed our marks. A search with twice the effort, from another seed, found a lower form, by over 0.02 J/m², in 3 of 34 films with an ending or moved ions that keep their phase. The largest gain was 0.09 J/m², or 8% of their mean surface energy. The records give the forms so found, but a film with no such start may have missed as much. With hydrogen on the faces, the levels depend on which of several nearly tied arrangements is lowest. In 33 of our first 94 watered films with several forms, those within 0.1 eV of each other differed by over 0.5 eV in the vacuum's step, and by up to 1.9 eV, or 30% of an ionisation energy. One-shot gaps are wider than self-consistent ones by 10% in TiO2, 32% in CeO2, and within 5% of them in our other compounds that had both."], "members": [{"member": "HfO2", "note": "The bare film that its change counts from is only metastable, 0.27 J/m² over one that has left the phase, in r²SCAN+rVV10. Some of its molecules are on no cation, and its levels depend on how those are turned, so they aren't compared."}, {"member": "ZrO2", "note": "The bare film that its change counts from is only metastable, 0.24 J/m² over one that has left the phase, in r²SCAN+rVV10.", "r²SCAN+rVV10": 4.45, "one-shot HSE06": 5.39}, {"member": "Hf0.5Zr0.5O2", "note": "The bare film that its change counts from is only metastable, 0.21 J/m² over one that has left the phase, in r²SCAN+rVV10.", "r²SCAN+rVV10": 4.47, "one-shot HSE06": 5.42}], "agreement": {"margin": 0.05, "one-shot HSE06 against r²SCAN+rVV10": {"on_each_member's_sign": {"agree": 2, "disagree": 0}, "on_each_pair's_order": {"agree": 0, "disagree": 0, "too_close_to_tell": 1}, "mean_difference": 0.945, "mean_absolute_difference_as_percent_of_the_mean_size": 21.2, "mean_absolute_difference_in_changes_between_members_as_percent_of_their_mean_size": null}}}, {"quantity": "the crystal's ionisation energy through the film's faces, as their mean, in eV", "methods_and_checks": ["Single points, in VASP unless another code is named, on r²SCAN+rVV10 structures that the learned potential PET-MAD searched, at 0 K with static nuclei. One-shot HSE06 is HSE06's energy and levels on r²SCAN+rVV10's orbitals, without self-consistency. The crystals' ionisation energies in HSE06, one-shot or self-consistent, against 9 from photoemission on oxides and GaN: 7% off on average (our mark is 10%), and 3 are too large in size; the changes between them are 71% off (mark 50%), and 24 of 27 go the right way. This missed our marks. A search with twice the effort, from another seed, found a lower form, by over 0.02 J/m², in 3 of 34 films with an ending or moved ions that keep their phase. The largest gain was 0.09 J/m², or 8% of their mean surface energy. The records give the forms so found, but a film with no such start may have missed as much. With hydrogen on the faces, the levels depend on which of several nearly tied arrangements is lowest. In 33 of our first 94 watered films with several forms, those within 0.1 eV of each other differed by over 0.5 eV in the vacuum's step, and by up to 1.9 eV, or 30% of an ionisation energy. One-shot gaps are wider than self-consistent ones by 10% in TiO2, 32% in CeO2, and within 5% of them in our other compounds that had both."], "members": [{"member": "HfO2", "note": "The bare film that its change counts from is only metastable, 0.27 J/m² over one that has left the phase, in r²SCAN+rVV10. Some of its molecules are on no cation, and its levels depend on how those are turned, so they aren't compared."}, {"member": "ZrO2", "note": "The bare film that its change counts from is only metastable, 0.24 J/m² over one that has left the phase, in r²SCAN+rVV10.", "r²SCAN+rVV10": 5.59, "one-shot HSE06": 6.34}, {"member": "Hf0.5Zr0.5O2", "note": "The bare film that its change counts from is only metastable, 0.21 J/m² over one that has left the phase, in r²SCAN+rVV10.", "r²SCAN+rVV10": 5.52, "one-shot HSE06": 6.26}], "agreement": {"margin": 0.05, "one-shot HSE06 against r²SCAN+rVV10": {"on_each_member's_sign": {"agree": 2, "disagree": 0}, "on_each_pair's_order": {"agree": 1, "disagree": 0}, "mean_difference": 0.745, "mean_absolute_difference_as_percent_of_the_mean_size": 13.4, "mean_absolute_difference_in_changes_between_members_as_percent_of_their_mean_size": 14.3}}}, {"quantity": "the energy of the change from the bare film, against free H2O at 0 K, in eV for the whole cell", "methods_and_checks": ["Single points, in VASP unless another code is named, on r²SCAN+rVV10 structures that the learned potential PET-MAD searched, at 0 K with static nuclei. One-shot HSE06 is HSE06's energy and levels on r²SCAN+rVV10's orbitals, without self-consistency. It hasn't been checked against measurements. A search with twice the effort, from another seed, found a lower form, by over 0.02 J/m², in 3 of 34 films with an ending or moved ions that keep their phase. The largest gain was 0.09 J/m², or 8% of their mean surface energy. The records give the forms so found, but a film with no such start may have missed as much."], "members": [{"member": "HfO2", "note": "The bare film that its change counts from is only metastable, 0.27 J/m² over one that has left the phase, in r²SCAN+rVV10. Some of its molecules are on no cation, and its levels depend on how those are turned, so they aren't compared.", "r²SCAN+rVV10": -11.12, "r²SCAN": -10.218, "PBEsol": -9.822, "LDA": -12.025, "one-shot HSE06": -9.073}, {"member": "ZrO2", "note": "The bare film that its change counts from is only metastable, 0.24 J/m² over one that has left the phase, in r²SCAN+rVV10.", "r²SCAN+rVV10": -10.409, "r²SCAN": -9.502, "PBEsol": -9.124, "LDA": -11.395, "one-shot HSE06": -8.384}, {"member": "Hf0.5Zr0.5O2", "note": "The bare film that its change counts from is only metastable, 0.21 J/m² over one that has left the phase, in r²SCAN+rVV10.", "r²SCAN+rVV10": -10.593, "r²SCAN": -9.647, "PBEsol": -9.306, "LDA": -11.52, "one-shot HSE06": -8.415}], "agreement": {"margin": 0.03, "all methods": {"on_each_member's_sign": {"agree": 3, "disagree": 0}, "on_each_pair's_order": {"agree": 3, "disagree": 0}}, "r²SCAN against r²SCAN+rVV10": {"on_each_member's_sign": {"agree": 3, "disagree": 0}, "on_each_pair's_order": {"agree": 3, "disagree": 0}, "mean_difference": 0.918, "mean_absolute_difference_as_percent_of_the_mean_size": 8.6, "mean_absolute_difference_in_changes_between_members_as_percent_of_their_mean_size": 6.2}, "PBEsol against r²SCAN+rVV10": {"on_each_member's_sign": {"agree": 3, "disagree": 0}, "on_each_pair's_order": {"agree": 3, "disagree": 0}, "mean_difference": 1.29, "mean_absolute_difference_as_percent_of_the_mean_size": 12.0, "mean_absolute_difference_in_changes_between_members_as_percent_of_their_mean_size": 1.8}, "LDA against r²SCAN+rVV10": {"on_each_member's_sign": {"agree": 3, "disagree": 0}, "on_each_pair's_order": {"agree": 3, "disagree": 0}, "mean_difference": -0.939, "mean_absolute_difference_as_percent_of_the_mean_size": 8.8, "mean_absolute_difference_in_changes_between_members_as_percent_of_their_mean_size": 11.4}, "one-shot HSE06 against r²SCAN+rVV10": {"on_each_member's_sign": {"agree": 3, "disagree": 0}, "on_each_pair's_order": {"agree": 3, "disagree": 0}, "mean_difference": 2.08, "mean_absolute_difference_as_percent_of_the_mean_size": 19.5, "mean_absolute_difference_in_changes_between_members_as_percent_of_their_mean_size": 21.5}}}, {"quantity": "the mean surface stress, in N/m", "methods_and_checks": ["Single points, in VASP unless another code is named, on r²SCAN+rVV10 structures that the learned potential PET-MAD searched, at 0 K with static nuclei. One-shot HSE06 is HSE06's energy and levels on r²SCAN+rVV10's orbitals, without self-consistency. It hasn't been checked against measurements. A search with twice the effort, from another seed, found a lower form, by over 0.02 J/m², in 3 of 34 films with an ending or moved ions that keep their phase. The largest gain was 0.09 J/m², or 8% of their mean surface energy. The records give the forms so found, but a film with no such start may have missed as much."], "members": [{"member": "HfO2", "note": "The bare film that its change counts from is only metastable, 0.27 J/m² over one that has left the phase, in r²SCAN+rVV10. Some of its molecules are on no cation, and its levels depend on how those are turned, so they aren't compared.", "r²SCAN+rVV10": -0.06}, {"member": "ZrO2", "note": "The bare film that its change counts from is only metastable, 0.24 J/m² over one that has left the phase, in r²SCAN+rVV10.", "r²SCAN+rVV10": 0.93}, {"member": "Hf0.5Zr0.5O2", "note": "The bare film that its change counts from is only metastable, 0.21 J/m² over one that has left the phase, in r²SCAN+rVV10.", "r²SCAN+rVV10": 0.93}]}, {"quantity": "the polar shift in the film's middle, as a percentage of the crystal's", "methods_and_checks": ["Single points, in VASP unless another code is named, on r²SCAN+rVV10 structures that the learned potential PET-MAD searched, at 0 K with static nuclei. One-shot HSE06 is HSE06's energy and levels on r²SCAN+rVV10's orbitals, without self-consistency. It hasn't been checked against measurements. A search with twice the effort, from another seed, found a lower form, by over 0.02 J/m², in 3 of 34 films with an ending or moved ions that keep their phase. The largest gain was 0.09 J/m², or 8% of their mean surface energy. The records give the forms so found, but a film with no such start may have missed as much. With hydrogen on the faces, the levels depend on which of several nearly tied arrangements is lowest. In 33 of our first 94 watered films with several forms, those within 0.1 eV of each other differed by over 0.5 eV in the vacuum's step, and by up to 1.9 eV, or 30% of an ionisation energy."], "members": [{"member": "HfO2", "note": "The bare film that its change counts from is only metastable, 0.27 J/m² over one that has left the phase, in r²SCAN+rVV10. Some of its molecules are on no cation, and its levels depend on how those are turned, so they aren't compared.", "r²SCAN+rVV10": 104.0}, {"member": "ZrO2", "note": "The bare film that its change counts from is only metastable, 0.24 J/m² over one that has left the phase, in r²SCAN+rVV10.", "r²SCAN+rVV10": 107.0}, {"member": "Hf0.5Zr0.5O2", "note": "The bare film that its change counts from is only metastable, 0.21 J/m² over one that has left the phase, in r²SCAN+rVV10.", "r²SCAN+rVV10": 107.0}]}, {"quantity": "the vacuum's level beside the polarisation's negative face, over that beside its positive one, in eV", "methods_and_checks": ["Single points, in VASP unless another code is named, on r²SCAN+rVV10 structures that the learned potential PET-MAD searched, at 0 K with static nuclei. One-shot HSE06 is HSE06's energy and levels on r²SCAN+rVV10's orbitals, without self-consistency. It hasn't been checked against measurements. A search with twice the effort, from another seed, found a lower form, by over 0.02 J/m², in 3 of 34 films with an ending or moved ions that keep their phase. The largest gain was 0.09 J/m², or 8% of their mean surface energy. The records give the forms so found, but a film with no such start may have missed as much. With hydrogen on the faces, the levels depend on which of several nearly tied arrangements is lowest. In 33 of our first 94 watered films with several forms, those within 0.1 eV of each other differed by over 0.5 eV in the vacuum's step, and by up to 1.9 eV, or 30% of an ionisation energy."], "members": [{"member": "ZrO2", "note": "The bare film that its change counts from is only metastable, 0.24 J/m² over one that has left the phase, in r²SCAN+rVV10.", "r²SCAN+rVV10": 0.25, "r²SCAN": 0.25, "PBEsol": 0.27, "LDA": 0.3}, {"member": "Hf0.5Zr0.5O2", "note": "The bare film that its change counts from is only metastable, 0.21 J/m² over one that has left the phase, in r²SCAN+rVV10.", "r²SCAN+rVV10": 0.0, "r²SCAN": -0.01, "PBEsol": 0.03, "LDA": 0.07}], "agreement": {"margin": 0.05, "all methods": {"on_each_member's_sign": {"agree": 1, "disagree": 0, "too_close_to_tell": 1}, "on_each_pair's_order": {"agree": 1, "disagree": 0}}, "r²SCAN against r²SCAN+rVV10": {"on_each_member's_sign": {"agree": 1, "disagree": 0, "too_close_to_tell": 1}, "on_each_pair's_order": {"agree": 1, "disagree": 0}, "mean_difference": -0.005, "mean_absolute_difference_as_percent_of_the_mean_size": 4.0, "mean_absolute_difference_in_changes_between_members_as_percent_of_their_mean_size": 4.0}, "PBEsol against r²SCAN+rVV10": {"on_each_member's_sign": {"agree": 1, "disagree": 0, "too_close_to_tell": 1}, "on_each_pair's_order": {"agree": 1, "disagree": 0}, "mean_difference": 0.025, "mean_absolute_difference_as_percent_of_the_mean_size": 20.0, "mean_absolute_difference_in_changes_between_members_as_percent_of_their_mean_size": 4.0}, "LDA against r²SCAN+rVV10": {"on_each_member's_sign": {"agree": 1, "disagree": 0, "too_close_to_tell": 1}, "on_each_pair's_order": {"agree": 1, "disagree": 0}, "mean_difference": 0.06, "mean_absolute_difference_as_percent_of_the_mean_size": 48.0, "mean_absolute_difference_in_changes_between_members_as_percent_of_their_mean_size": 8.0}}}]}